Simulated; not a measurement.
{"formula": "K4HgSb2", "space_group": "R-3m", "property": "Mössbauer parameters", "of": {"nucleus": "121Sb"}, "method": {"name": "r²SCAN+rVV10", "program": "dft", "known_error": "In our tests its isomer shifts missed 16 measured ones by 0.5 mm/s on average, and its quadrupole couplings missed 83 measured ones of various elements, three of them Sb's, by 10% in the median."}, "notes": ["The parameters are for atoms at rest. Velocities are for the γ ray of 37.13 keV. The coupling is eQVzz, for the ground level's tabulated quadrupole moment Q of −543 mb (Stone, IAEA, INDC(NDS)-0833, 2021).", "The isomer shift is against InSb, from the density at the nucleus by a straight line that is fitted to the measured shifts of 16 sites. In our tests that line put InSb itself at +0.47 mm/s, and not at zero. How well it ranks similar crystals hasn't been tested.", "Spin–orbit coupling is left out, which can move the gradients at and beside Hg and Sb. In our tests it moved some heavy elements' by next to nothing, and Bi's in Bi₂Se₃ by over half.", "The remaining notes are on the crystal's structure and ground state.", "The gap in r²SCAN+rVV10 is typically 20 to 30% too narrow, by our tests.", "With spin–orbit coupling a gap in r²SCAN+rVV10 is usually too narrow, so it needn't be nearer the real one than the gap without."], "values": {"sites": {"Sb": {"isomer_shift_mm_per_s": 0.57, "quadrupole_coupling_mm_per_s": -10.37, "Vzz_1e21_V_per_m2": 23.7, "asymmetry": 0, "Vzz_axis": "along c (towards a neighbouring Hg)"}}}, "structure": {"cell": {"a": 5.957, "c": 29.637}, "sites": [["K", "6c", 0, 0, 0.2075], ["K", "6c", 0, 0, 0.3845], ["Hg", "3a", 0, 0, 0], ["Sb", "6c", 0, 0, 0.0895]], "relaxed_in": "r²SCAN+rVV10", "starting_structure": "a calculated one from the Open Quantum Materials Database"}, "ground_state": {"method": "r²SCAN+rVV10", "program": "dft", "energy_above_hull_meV_per_atom": 0, "magnetic_order": "none"}, "notes_on_the_results": {"notes": ["By Löwdin's projections, Sb's valence shell holds 1.78 s and 4.59 p electrons, of which the p orbital along the axis of Vzz holds 1.31 electrons, and the two across it 1.64 each on average. These counts move charge from anions to cations, so they compare only between sites with like neighbours, and to about 0.03 electron. In our tests such counts followed large changes of a gradient, but not always those of about 10%. In a few test crystals an s electron was worth about −19 mm/s of shift, and a p electron +1."]}, "run_times": {"this_property": ["r²SCAN+rVV10 single point with electric field gradients (7 atoms, 196 k-points): 12 s on 4 vCPUs (AMD EPYC).", "r²SCAN+rVV10 single point (7 atoms, 196 k-points): 17 s on 4 vCPUs (AMD EPYC).", "Together these used 1.9 vCPU-minutes."]}}